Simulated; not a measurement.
{"formula": "CH7CuN9", "space_group": "C2/c", "property": "vacancy", "of": {"defect": "C vacancy", "charge": 0}, "method": {"name": "r²SCAN+rVV10 supercell, relaxed in a fixed cell", "program": "dft", "known_error": "In 25 pure metals the vacancy's energy was 0.3 eV from the measured one on average and up to 1.1 eV off, and five vacancies other than O's in compounds with a gap were 0.2 to 1.1 eV too low; no alloy or metallic compound was checked, and of magnetic compounds only two oxides, whose O vacancies were 0.3 and 0.9 eV too high."}, "notes": ["Only the neutral defect was calculated, though in a crystal with a gap a charged one may cost less.", "The remaining notes are on the crystal's structure and ground state.", "r²SCAN makes azides too stable beside N₂. So an azide can seem stable though the real one would release energy by giving off N₂.", "Without a U, the gap in r²SCAN+rVV10 of a compound with moments on an open d shell can be several times too narrow.", "r²SCAN+rVV10 can choose the wrong magnetic order, or give one to a crystal that really has none."], "structure": {"cell": {"a": 11.586, "b": 5.663, "c": 10.769, "beta": 114.98}, "sites": [["Cu", "4c", 0.25, 0.25, 0], ["C", "4e", 0, 0.7717, 0.25], ["N", "4a", 0, 0, 0], ["N", "8f", 0.0544, 0.4125, 0.3036], ["N", "8f", 0.0913, 0.3629, 0.8392], ["N", "8f", 0.1111, -0.0008, 0.0646], ["N", "8f", 0.2379, 0.4847, 0.6167], ["H", "4e", 0, 0.9619, 0.25], ["H", "8f", 0.1535, 0.3965, 0.5765], ["H", "8f", 0.1949, 0.1415, 0.3715], ["H", "8f", 0.2548, 0.463, 0.2135]], "relaxed_in": "r²SCAN+rVV10", "starting_structure": "a measured one from the Crystallography Open Database"}, "values": {"formation_energy_with_its_atom_put_in_its_element_eV": null, "element_as": null, "change_of_net_moment_muB": null}, "ground_state": {"method": "r²SCAN+rVV10", "program": "dft", "energy_above_hull_meV_per_atom": 209, "magnetic_order": "antiferromagnetic"}, "notes_on_the_results": {"notes": ["Its energy isn't settled. Of the 59 atoms over 5.0 Å away, it moves 2 by more than the 0.5 Å that is allowed. The largest such move is H's 1.36 Å, so the supercell may be too small for it, or the crystal unstable. In a supercell of 108 atoms that repeats every 10.3 Å, the calculation gave 0.94 eV for the vacancy, against graphite (space group P6_3/mmc). A lone vacancy's energy in this crystal may be very different, so nothing here counts as a value. A learned potential (PET-OMat) gave DFT its first guess."]}, "run_times": {"this_property": ["The learned potential PET-OMat, relaxations of a supercell with a vacancy (107 atoms, 1 defect position): 8.3 min on 16 vCPUs (AMD EPYC).", "r²SCAN+rVV10 relaxation in a fixed cell, 4 runs (9 k-points, spin-polarised): from 59 s (107 atoms, 9 steps) to 2.3 min (107 atoms, 18 steps) on 16 vCPUs (AMD EPYC), summing to 5.7 min.", "r²SCAN+rVV10 single point, 5 runs (spin-polarised): from 11 s (36 atoms, 81 k-points) to 69 s (107 atoms, 3×3×3 k-mesh) on 16 vCPUs (AMD EPYC), summing to 3.4 min.", "Together these used 4.6 vCPU-hours.", "Its runs, timed or not, include those on the perfect crystal, but not any shared ones behind its element's energy."]}}